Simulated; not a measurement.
{"property": "capture of carriers at a defect's level", "host": "monoclinic HfO₂", "formula": "HfO2", "space_group": "P2_1/c", "defect": "Ir on a site of Hf", "symbol": "Ir_Hf", "level": "(-2/-3)", "series": ["Capture at the levels of Ir_Hf in monoclinic HfO₂", "Capture at the (-2/-3) level of Ir_Hf in monoclinic HfO₂, alone and with a neighbouring defect", "Capture at the (-2/-3) level of defects on a site of Hf in monoclinic HfO₂", "Capture at the (-2/-3) level of Ir on a cation's site, in several hosts"], "method": "Every value is calculated by DFT, and not measured, in our plane-wave PAW DFT code. Each is under its method's name: the screened hybrid HSE06; DD-r²SCAN, which is r²SCAN with a share of 1/ε∞ = 0.22 of unscreened exact exchange; the middle-range hybrid HISS; or plain r²SCAN, whose gap is too narrow. The cell has 144 sites, on r²SCAN's lattice, with one mean-value k-point and smooth cutoffs centred on 510 eV (HSE06 and HISS) and 570 eV (DD-r²SCAN and r²SCAN). Each charge's start came from a search of many sites, shapes and spins in r²SCAN and HSE06. HSE06 relaxed those starts. To find two states that a downhill path joins, one charge's structure is then given the other charge and relaxed. Each method relaxed both states at those spins, and followed each along the line through the minima, with closed shells kept unpolarised. Lower electronic states were searched for at both minima's structures, and not at the other points. The points take a looser SCF tolerance than the default, which moved a test's energy by under 0.2 meV. Where the carrier leaves its orbital on the defect, the difference of the two curves is extended as a straight line. Levels have Kumagai and Oba's correction (Phys. Rev. B 89, 195205), and count from that method's own band edges. The ions beyond the cell are added, as a second vibration that a point charge displaces, to the relaxation energies, Huang–Rhys factors, light, barriers and cross-sections. Cross-sections follow Alkauskas, Yan and Van de Walle (Phys. Rev. B 90, 075202), on each method's anharmonic curves. All take HSE06's electron–phonon coupling with the bands within 26 meV of the edge, uncorrected for the cell's charge, and a point charge's Sommerfeld factor at HSE06's harmonic mean mass. That analysis is by our own code. There is no spin–orbit coupling, dispersion term, vibrational entropy or narrowing of the gap by vibrations.", "lab_check": {"result": "This kind missed most of the marks that were set before it was compared with measurements. Only its levels passed. The figures are HSE06's, mostly for Si, Ge and GaN, and no gate oxide or silicon nitride was checked.", "levels": "Passed in HSE06 and DD-r²SCAN, and missed in the other two. 55 of 57 were found, and missed by 0.13 eV on average (10% of the gap), and by up to 0.67. DD-r²SCAN's missed by 0.13, HISS's by 0.18 and r²SCAN's by 0.28. Differences within a host missed by 0.14 eV, which is 90% of their mean size, though those over 0.2 eV had the right sign in 93% of pairs. The only three in oxides (Ga₂O₃ and ZnO) were all about 0.4 eV too shallow (34 to 71% of their depth). HSE06's gaps of GaN and AlN are 8% too narrow, and the other hybrids' 5 to 16% too wide. Oxides' gaps may be further off.", "relaxation_energies": "Missed. 20 were too large by 0.17 eV on average (53% of the measured mean), as an offset and not a factor, and the other hybrids' were larger still. In GaN about 0.07 eV of that comes from how the measured ones are defined. Changes within a host were good to 28%, and those over 0.1 eV had the right sign in 96% of pairs. Ten phonon energies were 37% too low, largely as they leave out the ions beyond the cell.", "light": "Missed. All 16 energies were too low, by 0.45 eV on average (17%; DD-r²SCAN's missed by 12% and HISS's by 11%) and by up to 1.3 in ZnO, though changes over 0.2 eV within a host all had the right sign. Ten widths in GaN were within 11% on average, but their order was unreliable.", "cross_sections": "Missed badly. 30 of 44 got a value. The 16 that release under three times their relaxation energy were off by a median factor of 10, and by up to 10⁵. The other 14 were off by a median factor of about 6,000, and by up to 10¹⁰ or more, nearly all too low, as were all 7 at attractive centres.", "barriers": "Missed. The cross-sections' own had a value for only 11, which missed by 0.02 eV on average, or as much as their size. Of the 16 classical barriers on the curves, 8 were under 0.1 eV, and the rest were 0.12 to 2.3 eV. So a high barrier or a small cross-section here doesn't show that the real capture is slow."}, "known_error": "A random sample, of 69 levels of 25 defects, was repeated in HSE06 in a cell about twice as large, at one k-point. In gaps over 2 eV the levels moved by 0.3% of the gap on average, the relaxation energies by 1.5% of their mean and the barriers by 5% of theirs. In narrower gaps those were 1.3%, 7% and 27%, the last mostly in a few cases. Cross-sections typically moved under twofold, but at worst by over 10⁵ (in Ge). By the later, fuller set of those repeats, about one in nine distances between the minima, and one in seven Huang–Rhys factors, moved by 10% or more. Searching 26 crossings in all coordinates changed their barriers by about 20% of their mean, and lowered 5 by over 0.1 eV. In a small cell, VASP's HSE06 repeated 172 sums of the two relaxation energies to 0.3% of their mean in the wider gaps, and to 0.5% in the narrower. In one more it ended in another electronic state, and was 55% higher. A barrier that rests on an extended curve is rough. Searching 47 defects again, with three times the random moves, found a state that was over 0.1 eV lower at 5 of their 154 stable charges (3%), all in oxides.", "definitions": "Q is the mass-weighted distance along the straight line from the higher charge's minimum (x = 0) to the lower's (x = 1). A charge's relaxation energy is its energy at the other's structure above its own minimum. Its phonon energy is from the cell's curvature along Q about that minimum, and its Huang–Rhys factor counts the phonons in its relaxation. A barrier on the curves is the least classical energy at which the two states meet, with the carrier at its band's edge. Tunnelling or a crossing off the line can make a real activation energy far lower, and a repulsive centre's field adds to it. Marcus's is (released − λ)²/4λ, for the mean relaxation energy λ, where the two are within twofold. A capture is inverted if it releases more than the final charge's relaxation energy. Light's energies are vertical ones, between the level and that band's edge. They're given where they lie in the gap and both charges keep the carrier on the defect, and don't show that it glows. A width is at half height, for a Gaussian. It takes one vibration along the line for all those in the cell, and so is narrower than they would give wherever soft and stiff ones both take part. A cross-section is for direct capture by many phonons alone, into one final structure, and is the coefficient over √(3kT/m), with the density-of-states mass. It leaves out capture through excited or hydrogen-like states, other vibrations, Auger capture and light, so a real one can be far larger. The carrier is taken to be in its band, though many oxides trap holes by themselves. A host's atom between the sites, with an empty site beside it, has sometimes just swung aside by about 1 Å, with its bonds whole. A small v is a vacancy.", "notes_with_values_in_HSE06_unless_they_name_another_method": ["In this host HSE06 traps a hole with no defect, about 0.11 eV from its band's edge. So a defect binds one only by as much as its level is deeper than that.", "Some of these results are doubtful; see the notes after them."], "band_gap_eV": {"HSE06": 5.72, "DD-r²SCAN": 6.58, "HISS": 6.58, "r²SCAN": 4.59}, "level_above_valence_band_eV": {"HSE06": 4.1, "DD-r²SCAN": 4.68, "HISS": 4.96, "r²SCAN": 3.29}, "distance_between_the_minima_u½Å": {"HSE06": 3.04, "DD-r²SCAN": 3.26, "HISS": 3.5, "r²SCAN": 2.57}, "longest_move_of_an_atom_Å": {"HSE06": 0.15, "DD-r²SCAN": 0.17, "HISS": 0.19, "r²SCAN": 0.11}, "part_of_each_relaxation_energy_from_ions_beyond_the_cell_eV": 0.28, "states": [{"charge": -2, "net_spin_μB": 1, "structure_in_HSE06": "One Ir lies 0.79 Å from a 7-fold site of Hf, with 4 O at 1.93 to 2.07 Å and 1 Hf at 2.85 Å.", "relaxation_energy_eV": {"HSE06": 0.91, "DD-r²SCAN": 0.96, "HISS": 1.02, "r²SCAN": 0.83}, "phonon_energy_meV": {"HSE06": 23, "DD-r²SCAN": 22, "HISS": 22, "r²SCAN": 25}, "Huang_Rhys_factor": {"HSE06": 31.0, "DD-r²SCAN": 33.0, "HISS": 36.0, "r²SCAN": 25.0}}, {"charge": -3, "net_spin_μB": 0, "structure_in_HSE06": "One Ir lies 0.93 Å from a 7-fold site of Hf, with 4 O at 1.99 to 2.08 Å and 1 Hf at 2.66 Å.", "relaxation_energy_eV": {"HSE06": 1.03, "DD-r²SCAN": 1.1, "HISS": 1.18, "r²SCAN": 0.88}, "phonon_energy_meV": {"HSE06": 27, "DD-r²SCAN": 27, "HISS": 27, "r²SCAN": 29}, "Huang_Rhys_factor": {"HSE06": 31.0, "DD-r²SCAN": 34.0, "HISS": 37.0, "r²SCAN": 24.0}}], "electron_capture": {"reaction": "Ir_Hf(-2) + e⁻ → Ir_Hf(-3)", "centre": "repulsive", "energy_released_eV": {"HSE06": 1.62, "DD-r²SCAN": 1.9, "HISS": 1.62, "r²SCAN": 1.3}, "barrier_on_the_curves_eV": {"HSE06": 0.08, "HISS": 0.04, "r²SCAN": 0.05}, "Marcus's_barrier_eV": {"HSE06": 0.11, "DD-r²SCAN": 0.19, "HISS": 0.06, "r²SCAN": 0.06}, "emitted_light_eV": {"HSE06": 0.59, "DD-r²SCAN": 0.81, "HISS": 0.43, "r²SCAN": 0.42}, "its_width_at_0_K_eV": {"DD-r²SCAN": 0.49}, "absorbed_light_that_frees_the_carrier_eV": {"HSE06": 2.53, "DD-r²SCAN": 2.86, "HISS": 2.63, "r²SCAN": 2.13}, "direct_multiphonon_cross_section_at_300_K_cm²": {"HSE06": 1.2e-19, "DD-r²SCAN": 2.5e-20, "HISS": 3.9e-19, "r²SCAN": 2.1e-19}, "its_range_among_the_hybrids_in_decades": 1.2, "in_HSE06": {"coupling_eV_per_u½Å": 0.014, "coupling_taken_at": "Ir_Hf(-3)", "Sommerfeld_factor_at_300_K": 0.00016, "coefficient_at_300_K_cm³_per_s": 1.1e-12, "cross_section_cm²": {"150 K": 4.1e-21, "450 K": 6.2e-19}, "its_activation_energy_near_300_K_eV": 0.11}}, "hole_capture": {"reaction": "Ir_Hf(-3) + h⁺ → Ir_Hf(-2)", "centre": "attractive", "energy_released_eV": {"HSE06": 4.1, "DD-r²SCAN": 4.68, "HISS": 4.96, "r²SCAN": 3.29}, "barrier_rests_on_an_extended_curve_in": "HSE06, DD-r²SCAN, HISS and r²SCAN", "barrier_on_the_curves_eV": {"HSE06": "over 2.5", "DD-r²SCAN": "over 2.5", "HISS": "over 2.5"}, "Marcus's_barrier_eV": {"HSE06": "over 2.5", "DD-r²SCAN": "over 2.5", "HISS": "over 2.5", "r²SCAN": 1.74}, "emitted_light_eV": {"HSE06": 3.19, "DD-r²SCAN": 3.72, "HISS": 3.94, "r²SCAN": 2.46}, "its_width_at_0_K_eV": {"HSE06": 0.46, "DD-r²SCAN": 0.46, "HISS": 0.46, "r²SCAN": 0.46}, "absorbed_light_that_frees_the_carrier_eV": {"HSE06": 5.13, "DD-r²SCAN": 5.77, "HISS": 6.14, "r²SCAN": 4.16}, "doubts_on_the_cross_section": "In HSE06 the capture releases over three times its relaxation energy, where one vibration gives far too little, and other routes usually take over. An attractive centre often captures much faster through its hydrogen-like states.", "direct_multiphonon_cross_section_at_300_K_cm²": {"HSE06": "under 1e-24", "DD-r²SCAN": "under 1e-24", "HISS": "under 1e-24", "r²SCAN": "under 1e-24"}, "in_HSE06": {"coupling_eV_per_u½Å": 0.0039, "coupling_taken_at": "Ir_Hf(-2)", "Sommerfeld_factor_at_300_K": 45.0}}, "agreement_between_methods": {"the_level_lies": {"in the gap's upper half": "HSE06, DD-r²SCAN, HISS and r²SCAN"}, "the_lower_barrier_on_the_curves_is": {"the electron's": "HSE06, DD-r²SCAN, HISS and r²SCAN"}, "the_electron's_capture_is": {"inverted": "HSE06, DD-r²SCAN, HISS and r²SCAN"}, "the_hole's_capture_is": {"inverted": "HSE06, DD-r²SCAN, HISS and r²SCAN"}, "range_of_λ_among_the_hybrids_as_percent_of_its_mean": 13}, "atoms_in_HSE06": {"orbital_that_takes_the_carrier": "By Löwdin's projections at x = 0.5 and one k-point, which can make like atoms differ, it has 81% on Ir1 (mostly d) and 7% on O1 (mostly p), and 0% on the half of the atoms that is furthest from the defect.", "bonds_and_near_distances_that_change_most_Å_from_-2_to_-3": ["Hf1–Ir1 2.850 → 2.661", "Hf1–O6 2.156 → 2.244", "O1–Ir1 1.929 → 1.995", "O2–Hf4 2.111 → 2.057", "Hf2–O7 2.366 → 2.416", "Hf3–O4 2.168 → 2.120"], "columns": "atom | place at x = 0, in Å from the defect's middle | move to x = 1, in Å | moments at x = 0 and 1, in μB | Bader charges likewise", "nearest_atoms": ["Ir1 | 0.00 0.00 0.00 | -0.01 0.02 -0.15 | 0.82 0.00 | 1.05 0.60", "O1 | 0.93 1.69 0.10 | -0.04 0.08 0.08 | 0.08 0.00 | -1.23 -1.26", "O2 | -0.95 -1.59 -0.72 | -0.05 -0.07 -0.01 | 0.05 0.00 | -1.32 -1.32", "O3 | 1.54 -0.98 0.92 | 0.00 0.03 -0.07 | 0.00 0.00 | -1.27 -1.29", "O4 | -1.50 1.11 -0.91 | -0.07 0.03 0.00 | 0.00 0.00 | -1.32 -1.31", "Hf1 | 0.20 2.17 -1.84 | 0.03 -0.06 0.06 | 0.00 0.00 | 2.73 2.66", "O5 | 1.45 0.76 -2.67 | 0.06 0.05 -0.07 | 0.00 0.00 | -1.36 -1.36", "Hf2 | 2.09 -0.37 2.86 | -0.03 0.01 -0.04 | 0.00 0.00 | 2.75 2.75", "Hf3 | -2.44 2.57 0.37 | 0.01 0.00 0.01 | 0.00 0.00 | 2.77 2.77", "Hf4 | -2.48 -2.56 0.36 | -0.01 0.01 0.01 | 0.01 0.00 | 2.77 2.76", "O6 | -0.47 3.64 -3.27 | -0.01 -0.01 0.00 | 0.00 0.00 | -1.41 -1.42", "O7 | 3.33 -1.45 4.55 | 0.01 0.00 0.00 | 0.00 0.00 | -1.41 -1.41"]}, "curves_in_HSE06": {"columns": "x | Q in u½Å | the cell's energy in eV above its own minimum, of Ir_Hf(-2) | of Ir_Hf(-3). Brackets mark a point that the curve leaves out, as one charge's electrons are changing their state there or before it, and a dash one that wasn't obtained.", "points": ["-2.09 | -6.36 | 2.597 | –", "-1.53 | -4.66 | 1.396 | (3.873)", "-1.01 | -3.06 | 0.602 | 2.636", "-0.49 | -1.50 | 0.142 | 1.560", "0.00 | 0.00 | 0.000 | 0.745", "0.25 | 0.76 | 0.037 | 0.431", "0.50 | 1.52 | 0.148 | 0.197", "0.75 | 2.28 | 0.341 | 0.051", "1.00 | 3.04 | 0.628 | 0.000", "1.42 | 4.32 | 1.324 | 0.152", "1.83 | 5.55 | (2.288) | 0.613", "2.23 | 6.79 | – | 1.411", "2.65 | 8.06 | – | 2.610"]}, "host_crystal": {"primitive_cell_Å": ["5.1136 0.0000 -0.0068", "0.0000 5.1816 0.0000", "-0.8647 0.0000 5.2237"], "supercell_matrix": [[-1, 2, -1], [1, 2, 1], [2, -1, -1]], "nearest_image_Å": 12.4, "means_over_directions_in_r²SCAN": {"optical_permittivity": 4.55, "static_permittivity": 17.6, "mean_longitudinal_optical_phonon_meV": 83}, "masses_of_one_band_and_valley_in_HSE06": {"electron": {"density_of_states": 1.6, "harmonic_mean": 1.3}, "hole": {"density_of_states": 3.1, "harmonic_mean": 2.7}}}, "notes_on_the_results": {"notes_with_values_in_HSE06_unless_they_name_another_method": ["Ir_Hf(-2) is never the lowest charge (a negative U), by at least 0.32 eV: -1 and -3 are equal at 4.42 eV from the valence band's edge."]}, "run_times": ["HSE06 relaxation and search for lower electronic states in our DFT code, 3 runs (144 atoms): 32 to 57 s each on one H200.", "HSE06 in our DFT code: both charges' relaxations, the points of both curves, and the searches for lower electronic states (144 atoms): 283 s on one H200.", "HSE06 relaxation of the perfect supercell, and band edges in the primitive cell, in our DFT code (144 atoms): 19 s on one H200.", "HSE06 electron–phonon couplings with the band edges in our DFT code (144 atoms): 190 s on one H200.", "DD-r²SCAN in our DFT code: both charges' relaxations, the points of both curves, and the searches for lower electronic states (144 atoms): 419 s on one H200.", "DD-r²SCAN relaxation of the perfect supercell, and band edges in the primitive cell, in our DFT code (144 atoms): 26 s on one H200.", "HISS in our DFT code: both charges' relaxations, the points of both curves, and the searches for lower electronic states (144 atoms): 349 s on one H200.", "HISS relaxation of the perfect supercell, and band edges in the primitive cell, in our DFT code (144 atoms): 49 s on one H200.", "r²SCAN in our DFT code: both charges' relaxations, the points of both curves, and the searches for lower electronic states (144 atoms): 1,482 s on 32 vCPUs (Intel Xeon).", "r²SCAN relaxation of the perfect supercell, and band edges in the primitive cell, in our DFT code (144 atoms): 21 s on 32 vCPUs (AMD EPYC)."]}